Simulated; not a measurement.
{"formula": "MgZn2MnO4", "space_group": "I-42m", "property": "altermagnetism and spin splitting", "method": {"name": "r²SCAN+U (U = 1.7 eV on Mn)", "program": "dft", "known_error": "Its classing of a given order agreed with a second analysis for all 137 antiferromagnets in our tests, so it is as sure as the calculated order and structure."}, "notes": ["The remaining notes are on the crystal's structure and ground state.", "In our tests on oxides of divalent Mn or Ni, the gap in r²SCAN with a U was mostly too narrow, by up to 1.8 eV.", "r²SCAN+U can choose the wrong magnetic order, or give one to a crystal that really has none."], "structure": {"cell": {"a": 4.625, "c": 9.12}, "sites": [["Mg", "2a", 0, 0, 0], ["Zn", "4d", 0, 0.5, 0.25], ["Mn", "2b", 0, 0, 0.5], ["O", "8i", 0.2415, 0.2415, 0.1275]], "relaxed_in": "r²SCAN+U (U = 1.7 eV on Mn)", "starting_structure": "a calculated one from the Alexandria database"}, "values": {"is_altermagnet": false, "largest_spin_moment_within_a_sphere_μB": 4.04}, "ground_state": {"method": "r²SCAN+U", "program": "dft", "energy_above_hull_meV_per_atom": 50, "magnetic_order": "antiferromagnetic"}, "notes_on_the_results": {"notes": ["In the calculated order, spins are opposed in all of the Mn–Mn pairs at 4.62 Å and in half at 5.61 Å. The real crystal's pattern can be another.", "It isn't an altermagnet, since a translation takes one spin's atoms to the other's, which makes the two spins' bands the same at every k-point. None of the orders that were searched is one."]}}